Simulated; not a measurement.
{"formula": "Zr2TiNi4P4", "space_group": "Pm", "property": "orbital make-up of the electronic states", "method": {"name": "r²SCAN, with Löwdin's projections of the states", "program": "our DFT code", "known_error": "In our tests on 61 crystals, our DFT code and VASP agreed within 0.05 eV on a centre and 1 point on a share nine times in ten, but another choice of orbitals often changes a share by 10 to 60% of itself, and typically moves a centre by 0.1 eV, or by 0.3 for an early metal's d and 0.7 for a metal's p."}, "notes": ["Our DFT code projects the states on free atoms' orbitals, made orthogonal by Löwdin's method, and our own script averages over energy, so counts and shares are approximate.", "A shell's centre is the mean energy of the middle 80% of its filled states, over all its element's atoms, and its marks are the means around their 10% and 90% points. Its count includes its share of the bonds, so a formally empty shell has one too.", "Energies are from the Fermi level, and states are counted down to −12 eV, or −17 for Zr 4d, Ti 3d and P 3p. A shell may have gaps between its marks, so its centre is a mean and needn't be a level. Weight in a distant band can pull a mark far out, and the centre too.", "Densities of states are of both spins, and are converged to about 5%, except beside narrow peaks and in dips. Those at the Fermi level are averaged over about 0.1 eV, so beside a steep edge they take in its tail.", "The rest of the states lies in shells that aren't named, such as most elements' outer s, or in no orbital, as between the atoms. Most metals' empty p shells aren't projected on, so their neighbours' counts and shares take in part of that weight."], "structure": {"cell": {"a": 6.128, "b": 3.651, "c": 6.962, "beta": 90.78}, "sites": [["Zr", "1a", 0, 0, 0], ["Zr", "1b", 0.0525, 0.5, 0.6259], ["Ti", "1a", 0.5048, 0, 0.1435], ["Ni", "1a", 0.3896, 0, 0.7521], ["Ni", "1a", 0.8874, 0, 0.3743], ["Ni", "1b", 0.1721, 0.5, 0.2559], ["Ni", "1b", 0.6668, 0.5, 0.8708], ["P", "1a", 0.2845, 0, 0.4303], ["P", "1a", 0.7476, 0, 0.6832], ["P", "1b", 0.3074, 0.5, 0.9431], ["P", "1b", 0.78, 0.5, 0.2051]], "relaxed_in": "r²SCAN", "starting_structure": "a calculated one from the Open Quantum Materials Database"}, "values": {"filled_shells": {"Zr 4d": {"electrons_per_atom": 3.2, "centre_eV": -3.32, "lower_mark_eV": null, "upper_mark_eV": -0.8}, "Ti 3d": {"electrons_per_atom": 3.0, "centre_eV": -2.51, "lower_mark_eV": -6.7, "upper_mark_eV": -0.6}, "Ni 3d": {"electrons_per_atom": 8.9, "centre_eV": -2.55, "lower_mark_eV": -4.6, "upper_mark_eV": -1.1}, "P 3p": {"electrons_per_atom": 3.8, "centre_eV": -4.64, "lower_mark_eV": -6.7, "upper_mark_eV": -1.6}}, "states_at_the_fermi_level_per_eV_per_atom": 0.21, "mean_states_per_eV_per_atom_in_ranges_from_the_fermi_level": {"−1.5 to 0 eV": 0.62, "−0.3 to 0 eV": 0.17, "0 to 0.3 eV": 0.56, "0 to 1.5 eV": 0.53}, "shares_at_the_fermi_level_percent": {"Ni 3d": 36, "Zr 4d": 27, "Ti 3d": 18, "P 3p": 13, "the rest": 6}, "states_at_the_fermi_level_per_eV_per_atom_of_its_element": {"Zr 4d": 0.31, "Ti 3d": 0.4, "Ni 3d": 0.2, "P 3p": 0.075}}, "ground_state": {"method": "r²SCAN", "program": "our DFT code", "energy_above_hull_meV_per_atom": 94, "magnetic_order": "none"}, "notes_on_the_results": {"notes": ["Part of Zr 4d lies far down, among the s bands, which pull its lower mark down to −8.4 eV, so that isn't given as a value.", "Within 1.5 eV of the Fermi level the density of states, per eV and atom and averaged over about 0.1 eV, is highest (0.93) at −1.40 eV. Within 1.5 eV of the Fermi level it is lowest (0.16) at −0.10 eV."]}, "run_times": {"this_property": ["Our DFT code, r²SCAN single point with density of states (11 atoms, 300 k-points, 1,980-point k-mesh for the density of states): 2.0 min on 16 vCPUs (Intel Xeon)."]}}